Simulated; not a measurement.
{"material": "amorphous SiO₂/largely crystalline HfO₂ with an oxide layer of 75% Cs and 25% Mg", "family": "dipole layers between amorphous silica and largely crystalline hafnia", "design": {"dopant": "Cs", "codopant": "Mg", "share": 25}, "added_cations_1e14_per_cm2": {"Cs": 5.44, "Mg": 1.81}, "method": "Learned potentials made this structure. NEP89 quenched the two films, and PET-MAD relaxed them, and then, with every mass set to 25 u, melted the middle of the stack at 5000 K, held it at 3200 K for 4.5 ps, cooled it to 1400 K in 9 ps and then to 100 K, and relaxed it. r²SCAN at 500 eV (PAW, Γ point, dipole correction) then relaxed it for up to 12 steps, towards 0.12 eV/Å. Atoms tagged 0 stayed where the potentials put them, and those tagged 2 moved as one body. The undoped stacks' and crystalline oxides' values were calculated beforehand in the DFT code, with the same PAW files. A threshold shift is the vacuum step of a blank, which is the same stack with a layer of HfO₂, less this stack's.", "check_against_measurements": "This method missed its check: for six elements, differences between mean shifts were 0.32 V off, where 0.25 was allowed and predicting no change gives 0.44. That supports a large change's direction, and not its size. The other quantities are unchecked. No measured shift was compared for Cs.", "limits": "There is no silicon channel, gate metal or fixed charge, and the layer was put at the interface by hand. The potentials have no explicit long-range electrostatics. PET-MAD's energies favour large dipoles more than r²SCAN's do, so it probably exaggerates differences between layers. The slab's free faces can set its gap. The melt's height is fixed by an assumed volume for each oxide, which the added thickness mostly repeats.", "note": "This is one small glass. Its step scatters from glass to glass by 0.6 to 1.2 V, depending on the layer, so only the mean of many is a prediction. A state's shares are as the DFT code divides it among the atoms, and another division would give other shares.", "zero_of_the_shifts": "The blank only adds HfO₂ to HfO₂, which should shift nothing, yet its vacuum step lies 0.26 ± 0.05 V from that of the stack with no layer, for an unknown cause. So the zero of these shifts is unsure by about that much, and those from the blank were mostly more negative than the measured ones.", "threshold_shift_of_all_cells_V": {"mean": -1.752, "standard_error": 0.116, "cells": 122, "mean_from_the_stack_with_no_layer": -1.481}, "r2SCAN": {"vacuum_step_hafnia_less_silica_eV": -0.425, "slab_gap_eV": 3.979, "highest_filled_state_shares": {"O": 0.95, "Si": 0.0, "Hf": 0.05, "Cs": 0.0, "Mg": 0.0}, "lowest_empty_state_shares": {"O": 0.49, "Si": 0.08, "Hf": 0.04, "Cs": 0.38, "Mg": 0.01}, "threshold_shift_V": -1.075, "largest_force_left_eV_per_angstrom": 0.092, "dopants": {"Cs": {"effective_coordination_number": 5.48, "oxygen_bond_angstrom": 3.055, "share_of_its_oxygens_on_Si": 0.71, "share_of_its_oxygens_on_Hf": 0.46}, "Mg": {"effective_coordination_number": 4.55, "oxygen_bond_angstrom": 2.025, "share_of_its_oxygens_on_Si": 0.5, "share_of_its_oxygens_on_Hf": 0.5}}, "Si_O_Si_bridges": 43, "oxygens_on_one_Si": 10, "O_O_bonds": 0}, "structure_from_the_learned_potentials": {"cell_angstrom": [10.5, 10.5, 30.0], "elements": "O Si O O O O Si O O O Si O O O Si O O Si O Si O Si O O O Si O Si Si O Si Si O O O O Si O O O O O Si O O O O O Si Si Si Si O O O O O O O O Si O O Si Si Si O O Si O Si O O Hf O Hf Hf Hf Hf O Hf O Hf Hf O O Hf O Hf O Hf O Hf O O Hf O O O Hf O Hf O O O O O O O O O O Hf O O O O O O O O O O O Hf Hf Hf O Hf O O Hf O O O O Hf O Hf O Hf O O O Cs Mg Cs O O Cs Cs Mg O O Cs O Cs", "tags": "0101000010011010010001010111010000100011110111101101010110111110100100111122112212211212121122221111122122211221212221111222122111121211122221211111111111111", "positions_angstrom": [[2.121, 7.28, 5.297], [6.12, 9.046, 9.952], [10.264, 1.556, 8.032], [0.651, 4.921, 16.938], [2.691, 8.242, 7.786], [8.355, 8.876, 6.852], [4.831, 10.38, 6.181], [0.05, 10.174, 6.071], [2.52, 7.63, 12.042], [6.27, 8.581, 8.419], [0.687, 0.964, 6.808], [1.275, 7.084, 9.916], [1.563, 2.873, 9.936], [10.127, 7.461, 5.668], [1.51, 6.506, 11.402], [0.096, 8.623, 8.084], [5.405, 4.219, 6.447], [5.483, 5.027, 10.201], [1.073, 3.748, 7.637], [0.381, 2.865, 8.791], [3.674, 9.359, 5.602], [8.395, 3.744, 10.555], [3.021, 3.514, 5.774], [9.881, 4.778, 14.477], [0.8, 4.905, 5.313], [9.792, 5.337, 16.085], [7.79, 2.261, 10.757], [3.882, 8.588, 12.015], [0.868, 6.426, 5.881], [5.31, 1.509, 11.764], [1.425, 3.586, 6.062], [3.498, 0.993, 8.403], [4.831, 1.484, 5.707], [4.603, 10.494, 7.773], [6.446, 0.14, 9.908], [6.742, 6.724, 6.69], [9.913, 8.779, 6.622], [4.023, 2.496, 8.005], [3.388, 0.81, 9.979], [8.048, 6.199, 13.105], [9.684, 9.256, 12.036], [9.204, 4.182, 11.914], [6.857, 8.356, 6.933], [4.263, 3.866, 10.327], [2.172, 5.001, 11.416], [9.578, 3.606, 9.442], [5.309, 6.017, 11.41], [1.055, 6.288, 7.499], [2.754, 3.597, 10.843], [9.401, 5.43, 13.003], [1.317, 7.613, 8.389], [7.195, 9.651, 15.091], [0.813, 2.128, 5.658], [8.582, 9.566, 15.988], [2.126, 0.716, 7.551], [3.347, 10.194, 12.309], [7.17, 8.457, 11.118], [6.137, 9.443, 5.937], [7.544, 8.78, 13.698], [7.083, 4.573, 10.167], [3.772, 1.07, 11.526], [7.606, 0.323, 12.261], [2.901, 2.392, 12.004], [5.452, 5.758, 7.06], [6.766, 1.106, 11.161], [3.242, 7.932, 6.269], [4.287, 6.706, 6.453], [4.629, 8.738, 10.554], [4.372, 2.923, 6.462], [5.309, 5.519, 8.667], [8.147, 9.285, 12.25], [0.228, 6.304, 12.4], [6.075, 1.698, 18.958], [7.939, 5.53, 19.071], [2.565, 3.346, 22.682], [4.316, 4.76, 23.168], [2.476, 3.112, 20.658], [0.881, 5.37, 18.967], [4.315, 10.007, 23.181], [6.07, 5.872, 22.888], [5.766, 7.884, 17.586], [9.564, 3.342, 22.686], [0.815, 4.758, 23.168], [7.674, 0.57, 19.419], [6.092, 4.562, 18.938], [2.565, 0.62, 22.885], [4.17, 5.528, 19.035], [4.314, 8.633, 24.653], [9.381, 8.387, 20.555], [7.811, 3.385, 24.64], [6.052, 8.495, 20.684], [8.981, 9.491, 18.923], [9.566, 2.091, 24.27], [2.565, 8.594, 22.698], [4.312, 3.388, 24.639], [0.816, 10.006, 23.181], [8.501, 4.914, 16.951], [2.406, 6.797, 19.071], [6.163, 9.524, 18.872], [1.871, 8.773, 19.042], [9.061, 1.806, 18.862], [7.817, 4.758, 23.171], [0.815, 6.192, 24.699], [10.076, 7.025, 19.073], [4.316, 0.949, 24.698], [6.062, 3.348, 22.684], [6.063, 8.595, 22.698], [0.995, 4.698, 20.961], [6.045, 8.728, 15.853], [0.816, 0.948, 24.7], [0.818, 3.386, 24.639], [6.64, 0.612, 14.947], [2.566, 7.339, 24.277], [4.146, 2.055, 20.543], [7.821, 6.192, 24.701], [9.565, 0.615, 22.89], [6.068, 0.62, 22.887], [2.605, 4.131, 18.839], [0.75, 9.23, 20.653], [0.784, 8.995, 17.426], [7.562, 7.208, 17.798], [9.567, 5.87, 22.884], [9.564, 8.591, 22.696], [4.315, 6.193, 24.697], [5.997, 3.117, 20.517], [7.814, 10.005, 23.183], [6.066, 2.096, 24.268], [7.783, 9.71, 21.083], [9.466, 2.902, 20.55], [7.762, 4.418, 20.932], [9.607, 4.389, 19.206], [2.566, 2.096, 24.267], [7.687, 1.87, 20.99], [2.564, 5.872, 22.883], [5.075, 7.218, 19.561], [7.756, 7.106, 20.465], [9.391, 8.319, 17.287], [7.816, 0.947, 24.703], [9.567, 7.338, 24.277], [0.816, 8.633, 24.653], [6.067, 7.341, 24.279], [4.326, 4.607, 20.953], [7.811, 8.632, 24.655], [4.557, 9.745, 21.082], [3.943, 0.096, 15.327], [6.415, 7.086, 12.611], [10.415, 1.548, 12.55], [4.792, 8.12, 13.212], [9.886, 6.947, 15.919], [0.752, 1.712, 17.289], [0.694, 8.752, 14.191], [4.545, 0.416, 19.504], [3.245, 9.97, 18.435], [0.831, 2.06, 20.447], [3.119, 5.782, 14.713], [4.622, 6.274, 17.192], [6.499, 3.132, 16.185]]}, "structure_after_r2SCAN": {"cell_angstrom": [10.5, 10.5, 30.0], "elements": "O Si O O O O Si O O O Si O O O Si O O Si O Si O Si O O O Si O Si Si O Si Si O O O O Si O O O O O Si O O O O O Si Si Si Si O O O O O O O O Si O O Si Si Si O O Si O Si O O Hf O Hf Hf Hf Hf O Hf O Hf Hf O O Hf O Hf O Hf O Hf O O Hf O O O Hf O Hf O O O O O O O O O O Hf O O O O O O O O O O O Hf Hf Hf O Hf O O Hf O O O O Hf O Hf O Hf O O O Cs Mg Cs O O Cs Cs Mg O O Cs O Cs", "tags": "0101000010011010010001010111010000100011110111101101010110111110100100111122112212211212121122221111122122211221212221111222122111121211122221211111111111111", "positions_angstrom": [[2.121, 7.28, 5.297], [6.17, 9.05, 9.938], [10.264, 1.556, 8.032], [1.189, 4.528, 16.605], [2.691, 8.242, 7.786], [8.355, 8.876, 6.852], [4.831, 10.38, 6.181], [0.05, 10.174, 6.071], [2.654, 7.549, 12.015], [6.27, 8.581, 8.419], [0.687, 0.964, 6.808], [1.315, 7.092, 9.91], [1.575, 2.862, 9.924], [10.127, 7.461, 5.668], [1.571, 6.488, 11.381], [0.096, 8.623, 8.084], [5.405, 4.219, 6.447], [5.513, 5.038, 10.205], [1.073, 3.748, 7.637], [0.381, 2.865, 8.791], [3.674, 9.359, 5.602], [8.396, 3.748, 10.493], [3.021, 3.514, 5.774], [10.151, 4.496, 14.239], [0.8, 4.905, 5.313], [10.316, 5.022, 15.84], [7.733, 2.306, 10.775], [3.979, 8.551, 11.999], [0.868, 6.426, 5.881], [5.329, 1.434, 11.818], [1.425, 3.586, 6.062], [3.498, 0.993, 8.403], [4.831, 1.484, 5.707], [4.603, 10.494, 7.773], [6.442, 0.155, 9.874], [6.742, 6.724, 6.69], [9.913, 8.779, 6.622], [4.023, 2.496, 8.005], [3.414, 0.796, 9.976], [8.135, 6.041, 13.203], [9.863, 9.356, 11.734], [9.265, 4.188, 11.794], [6.857, 8.356, 6.933], [4.303, 3.86, 10.352], [2.19, 4.972, 11.382], [9.55, 3.594, 9.364], [5.404, 6.02, 11.43], [1.055, 6.288, 7.499], [2.779, 3.567, 10.833], [9.519, 5.353, 12.945], [1.317, 7.613, 8.389], [7.718, 9.469, 14.968], [0.813, 2.128, 5.658], [9.127, 9.225, 15.771], [2.126, 0.716, 7.551], [3.378, 10.136, 12.288], [7.289, 8.436, 11.003], [6.137, 9.443, 5.937], [7.895, 8.678, 13.498], [7.113, 4.608, 10.1], [3.782, 1.027, 11.528], [7.672, 0.27, 12.16], [2.924, 2.359, 11.992], [5.452, 5.758, 7.06], [6.777, 1.091, 11.143], [3.242, 7.932, 6.269], [4.287, 6.706, 6.453], [4.694, 8.717, 10.537], [4.372, 2.923, 6.462], [5.309, 5.519, 8.667], [8.342, 9.284, 12.04], [0.262, 6.33, 12.341], [6.698, 1.363, 18.64], [8.56, 5.187, 18.806], [3.209, 2.964, 22.373], [4.959, 4.379, 22.859], [3.121, 2.773, 20.347], [1.498, 5.0, 18.658], [4.959, 9.626, 22.872], [6.714, 5.491, 22.579], [6.35, 7.563, 17.316], [10.208, 2.961, 22.377], [1.459, 4.376, 22.859], [8.297, 0.23, 19.097], [6.71, 4.222, 18.652], [3.209, 0.239, 22.576], [4.795, 5.181, 18.732], [4.958, 8.252, 24.344], [10.012, 8.037, 20.266], [8.455, 3.003, 24.332], [6.686, 8.147, 20.387], [9.618, 9.146, 18.637], [10.21, 1.71, 23.961], [3.208, 8.212, 22.389], [4.956, 3.007, 24.33], [1.46, 9.624, 22.872], [9.047, 4.627, 16.74], [3.012, 6.439, 18.709], [6.796, 9.182, 18.587], [2.51, 8.412, 18.724], [9.711, 1.444, 18.559], [8.461, 4.376, 22.862], [1.459, 5.81, 24.39], [10.663, 6.652, 18.761], [4.96, 0.568, 24.389], [6.706, 2.966, 22.375], [6.707, 8.214, 22.389], [1.666, 4.372, 20.64], [6.523, 8.566, 15.652], [1.46, 0.566, 24.391], [1.462, 3.005, 24.33], [7.326, 0.49, 14.916], [3.21, 6.957, 23.968], [4.771, 1.693, 20.225], [8.465, 5.81, 24.393], [10.209, 0.233, 22.581], [6.711, 0.239, 22.579], [3.226, 3.781, 18.5], [1.388, 8.856, 20.324], [1.392, 8.637, 17.131], [8.149, 6.897, 17.505], [10.21, 5.489, 22.575], [10.207, 8.21, 22.388], [4.959, 5.812, 24.388], [6.618, 2.755, 20.203], [8.458, 9.624, 22.874], [6.71, 1.714, 23.96], [8.423, 9.357, 20.776], [10.086, 2.53, 20.246], [8.39, 4.045, 20.628], [10.235, 4.037, 18.933], [3.21, 1.715, 23.958], [8.308, 1.503, 20.677], [3.208, 5.491, 22.574], [5.668, 6.882, 19.266], [8.381, 6.76, 20.176], [9.981, 7.955, 17.036], [8.46, 0.565, 24.394], [10.211, 6.957, 23.968], [1.46, 8.252, 24.344], [6.711, 6.96, 23.97], [4.943, 4.24, 20.636], [8.455, 8.251, 24.346], [5.187, 9.386, 20.771], [4.54, 0.035, 15.19], [6.589, 7.083, 12.622], [10.284, 1.661, 12.813], [4.948, 8.16, 13.179], [10.517, 6.618, 15.627], [1.409, 1.307, 17.073], [0.933, 8.875, 13.975], [5.179, 0.054, 19.196], [3.884, 9.604, 18.103], [1.471, 1.729, 20.128], [3.337, 5.753, 14.679], [5.261, 5.912, 16.887], [6.911, 3.154, 15.755]]}, "run_times": ["melt and quench of 2 cells with the learned potential PET-MAD, 64 runs (157 atoms): 2,923 to 5,324 s each on 4 vCPUs (AMD EPYC, Intel Xeon).", "r²SCAN relaxation, 126 runs (157 atoms): 111 to 1,093 s each on 16 vCPUs (AMD EPYC, Intel Xeon).", "HSE06 single point, 4 runs (157 atoms): 379 to 848 s each on 16 vCPUs (AMD EPYC, Intel Xeon)."]}